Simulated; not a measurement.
{"formula": "LiAcUO5", "space_group": "C2/c", "property": "band gap", "method": {"name": "HSE06, without phonons or spin–orbit coupling, but for the values that name the coupling", "program": "dft", "known_error": "In our three tests on gaps that end in an empty f level, HSE06 without spin–orbit coupling lay 0 to 1.1 eV above the measured optical gap."}, "notes": ["The change that spin–orbit coupling makes to the gap is from HSE06 made self-consistent with it.", "Coordinates of k are in the reciprocal axes of the conventional cell."], "structure": {"cell": {"a": 6.773, "b": 9.705, "c": 7.72, "beta": 108.43}, "sites": [["Li", "4e", 0, 0.3116, 0.25], ["Ac", "4e", 0, 0.6512, 0.25], ["U", "4a", 0, 0, 0], ["O", "4e", 0, 0.9054, 0.25], ["O", "8f", 0.1089, 0.1873, 0.1065], ["O", "8f", 0.1909, 0.4467, 0.4362]], "relaxed_in": "r²SCAN", "starting_structure": "a calculated one from the Alexandria database"}, "values": {"band_gap_eV": 3.77, "gap_type": "direct", "valence_top_at": "zone-boundary point k = (0, 1, 0)", "conduction_bottom_at": "zone-boundary point k = (0, 1, 0)", "least_direct_gap_eV": 3.77, "band_gap_with_spin_orbit_eV": 3.51, "least_direct_gap_with_spin_orbit_eV": 3.51}, "ground_state": {"method": "r²SCAN", "program": "dft", "energy_above_hull_meV_per_atom": 27, "band_gap_eV": 2.14, "band_gap_with_spin_orbit_eV": 1.9, "magnetic_order": "none"}, "run_times": {"this_property": ["HSE06 single point with band energies, 2 runs (16 atoms): 56 s (18 k-points, bands at 2 k-points) and 3.2 min (45 k-points, bands at 6 k-points) on 16 vCPUs (AMD EPYC).", "HSE06+SOC single point with band energies (16 atoms, 18 k-points, bands at 2 k-points): 8.4 min on 32 vCPUs (Intel Xeon).", "Together these used 5.6 vCPU-hours."]}}